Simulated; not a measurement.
{"formula": "PtS", "space_group": "P4_2/mmc", "property": "the paramagnet's gap, local moments and mass enhancement, from its d electrons' repulsion", "method": {"name": "DFT+DMFT, starting from the crystal as relaxed in r²SCAN", "program": "w2dynamics 1.1.5; Quantum ESPRESSO 7.5; TRIQS 4.0.2", "settings": {"double_counting": "fixed", "kelvin": 600, "anion_u": true}, "run_in": "r²SCAN+DMFT at 600 K with a fixed double counting", "by_quantity": ["band gap: r²SCAN+DMFT at 600 K with a fixed double counting, paramagnetic"], "in_general": "Dynamical mean-field theory solves open d shells' density–density repulsion by quantum Monte Carlo, without magnetic order, spin–orbit coupling or correlations between atoms. It starts from DFT, with a fixed U lowering anions' p levels. U is from linear response (±0.5 eV), and J 70% of the atom's. Gaps are mostly within 1 eV of measurement (Fe₂O₃'s is nearly doubled), γ within about threefold. Some Mott insulators stay metallic. Its bands are r²SCAN's, or PBEsol's if that loop fails, lets a d count run away or loses a high spin. In our tests, whose pseudopotentials kept their model core charges, its gaps on r²SCAN's and PBEsol's bands differed by up to about 0.8 eV, either way. On r²SCAN's bands with those pseudopotentials, over a third of the high-spin oxides of Mn, Fe and Co didn't settle, and so got no values. On PBEsol's, the fluoride MnF₂'s gap is 2 to 4 eV too narrow. Quantum ESPRESSO gives the bands and U. TRIQS gives the orbitals and lattice sums, and w2dynamics the Monte Carlo, which TRIQS repeats. Our own scripts run the loop, fit the self-energy, and derive gaps, masses and γ.", "caveats": ["A broad band may give none, though it holds many states. The gap is found from a self-energy that is continued from imaginary frequencies, so gaps that differ by under about 0.4 eV may differ only by noise.", "Hund's coupling, the double counting and the use of a U on anions were chosen here to suit measured gaps, masses and heat capacities, perhaps including this crystal's."]}, "values": {"paramagnet's_state_by_DMFT_(insulator_semimetal_bad_metal_damped_metal_or_Fermi_liquid)": "insulator", "paramagnet's_gap_by_DMFT_in_eV": 1.0, "magnetic_ions'_share_of_the_states_at_the_poorer_edge_of_the_gap_by_DMFT_taken_as_0_if_there_is_no_gap_or_a_wide_band_sets_it_in_%": 0, "mass_enhancement_by_DMFT": null, "electronic_heat_capacity_coefficient_γ_by_DMFT_per_formula_unit_in_mJ/(mol_K²)": null, "paramagnet's_largest_lasting_local_moment_along_one_axis_by_DMFT_in_μB": 0.0, "largest_instantaneous_local_moment_along_one_axis_by_DMFT_in_μB": 0.89}, "structure": {"cell": {"a": 3.495, "c": 6.112}, "sites": [["Pt", "2c", 0, 0.5, 0], ["S", "2e", 0, 0, 0.25]], "relaxed_in": "r²SCAN", "starting_structure": "a measured one from the Crystallography Open Database"}, "notes_on_the_results": {"notes": ["DFT+DMFT of the paramagnet at 600 K, by w2dynamics and TRIQS on Quantum ESPRESSO's r²SCAN bands without spin (with a GGA's pseudopotentials, remade without their model core charges). The p levels are lowered by a fixed U, from linear response in other compounds: 3 eV on S. The d shells have U from linear response in PBEsol and J at 70% of the free atom's: 4.8 and 0.64 eV for Pt. Spin–orbit coupling is left out, though in Pt it can decide the state. The double counting is fixed at the bands' own d counts, which holds the shells near those, in place of the density's feedback.", "The paramagnet is an insulator, with a gap of 1.0 eV, where the bands have a gap of 0.8 eV. In their nearest 0.5 eV, the main bodies of states are 71% Pt d on the filled side and 59% Pt d on the empty one. They begin 0.4 eV further apart than the gap's edges, so the few states that set it may be of another kind.", "Pt's d shell holds 8.90 electrons with its share of the bonds (8.84 in the bands), and that number fluctuates by ±0.73. Electrons in each orbital, lowest level first (x and y lie about along the site's four shortest bonds): dxy 1.97; mixed 1.94; mixed 1.96; dz² 1.91; dx²−y² 1.12.", "Pt's moment is 0.89 μB at any instant, as a root mean square along one axis, and 0.02 μB of that lasts rather than being screened. Its d states peak at about −6.2 and −2.9 eV from the middle of the gap. Peaks that lie over 1 eV away are rough, and may merge. A broad band may give none, though it holds many states. The gap is found from a self-energy that is continued from imaginary frequencies, so gaps that differ by under about 0.4 eV may differ only by noise."], "on_the_method": {"caveats": ["In their nearest 0.5 eV, the main bodies of states are 71% Pt d on the filled side and 59% Pt d on the empty one. They begin 0.4 eV further apart than the gap's edges, so the few states that set it may be of another kind."]}}, "run_times": {"this_calculation": ["Quantum ESPRESSO, DFPT@PBEsol linear-response Hubbard U with its ground state (4 atoms, 1 perturbed atom, coarse k- and q-meshes): 30 s on 16 vCPUs (Intel Xeon)."]}}